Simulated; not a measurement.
{"formula": "SrFe2As2", "space_group": "I4/mmm", "property": "the optical frequencies, with the atoms that move in each", "method": {"name": "lattice dynamics at Γ, starting from the crystal as relaxed in HSE06+D3", "program": "our DFT code", "as_run": ["Our DFT code calculated the vibrations at Γ by perturbation theory in HSE06+D3, for the relaxed crystal, in its magnetic order and averaged over that order's domains. The force constants come from a coarser k-mesh than usual, on which soft polar vibrations come out too soft."], "in_general": "The harmonic frequencies at the zone centre of the primitive cell are calculated in the ground state's own method and magnetic order, for a metal or an insulator. They leave out the longitudinal shift, anharmonicity and the rest of the zone, so they can't show that a crystal is stable. Against 15 or more crystals' measurements, r²SCAN's and HSE06's highest frequency was typically 2 or 3% off, more if soft. Our DFT code gives the force constants, or VASP the forces on displaced atoms, from which our own scripts take them. The scripts impose the crystal's symmetry and the acoustic sum rule, and find the modes."}, "caution": "Some of these results are doubtful; see the notes after them.", "values": {"lowest_optical_vibration_at_Γ_in_cm⁻¹": null, "highest_vibration_at_Γ_without_the_longitudinal_shift_in_cm⁻¹": null}, "structure": {"cell": {"a": 3.925, "c": 12.67}, "sites": [["Sr", "2a", 0, 0, 0], ["Fe", "4d", 0, 0.5, 0.25], ["As", "4e", 0, 0, 0.3657]], "relaxed_in": "HSE06+D3", "starting_structure": "a measured one from the Crystallography Open Database"}, "notes_on_the_results": {"notes": ["Our DFT code calculated the vibrations at Γ by perturbation theory in HSE06+D3, for the relaxed crystal, in its magnetic order and averaged over that order's domains. The force constants come from a coarser k-mesh than usual, on which soft polar vibrations come out too soft.", "This tool's values are printed only as calculated, and are too unsure to count as results. It has a soft vibration that may be polar, which may need a finer k-mesh than is used for a cell of this size.", "Optical vibrations at Γ in cm⁻¹, each with the element that has the largest share of its kinetic energy: 122i (×2, 66% Fe), 112 (74% Sr), 129 (×2, 74% As), 137 (×2, 53% Sr), 202 (100% Fe), 208 (100% As), 263 (×2, 74% Fe), 266 (61% Fe).", "An imaginary frequency means that in HSE06+D3 the crystal would distort along that vibration. Moving the atoms along the vibration at 122i cm⁻¹ would lower the space group to Imm2 or Fmm2, or further, depending on how its components are combined.", "With an imaginary vibration, no element's frequency in step with its copies is given, nor the root mean square of all."]}, "run_times": {"this_calculation": ["Our DFT code, HSE06+D3 DFPT Γ-point phonons with their ground state (10 atoms, 3×3×3 k-mesh, spin-polarised): 18 min on 32 vCPUs (AMD EPYC)."]}}